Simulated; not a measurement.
{"formula": "GdPdBi", "space_group": "F-43m", "property": "relaxed structure and ground state", "method": {"name": "r²SCAN", "program": "VASP 6.6.1", "in_general": "The crystal is relaxed with density functional theory in VASP, a plane-wave PAW code, using r²SCAN, a meta-GGA functional, with spin. DFT starts from a learned potential's guess (PET-MAD or PET-OMat) where that lies near the starting structure, and from the starting structure too where the guess goes far. A few collinear magnetic orders are tried wherever a moment survives, and the relaxation keeps the starting symmetry unless such an order lowers it. All this is at 0 K, for perfectly ordered crystals, without zero-point energy, spin–orbit coupling, a Hubbard U or long-range dispersion forces. VASP gives the energies, forces and stresses, and our own optimiser moves the atoms and the cell, with the stress corrected for the finite cutoff.", "caveats": ["Spin–orbit coupling, which is left out, may narrow or close this gap. In our tests on 266 insulators with bismuth, pooled over methods from PBE and r²SCAN to hybrids and G₀W₀, it took 0.45 eV off the gap in the median, and up to 1.7."]}, "structure": {"cell": {"a": 6.73}, "sites": [["Gd", "4a", 0, 0, 0], ["Pd", "4c", 0.25, 0.25, 0.25], ["Bi", "4b", 0.5, 0.5, 0.5]], "relaxed_in": "r²SCAN", "starting_structure": "a calculated one from the Materials Project", "before_relaxation": {"space_group": "F-43m", "cell": {"a": 6.736}, "sites": [["Gd", "4a", 0, 0, 0], ["Pd", "4c", 0.25, 0.25, 0.25], ["Bi", "4b", 0.5, 0.5, 0.5]]}}, "values": {"volume_Å3_per_atom": 25.4, "density_g_per_cm3": 10.3, "formation_energy_eV_per_atom": -1.019, "cohesive_energy_eV_per_atom": 4.48, "band_gap_eV": 0.21, "least_direct_gap_eV": 0.21, "magnetic_order": "antiferromagnetic", "net_spin_moment_μB_per_formula_unit": 0.0, "largest_atomic_spin_moment_μB": 7.06}, "notes_on_the_results": {"notes": ["Relaxed GdPdBi: space group F-43m, 3 atoms in the primitive cell, 25.40 Å³ per atom, 10.30 g/cm³", "Neighbours: Gd has 4 Pd at 2.91 Å and 6 Bi at 3.36 Å. Pd has 4 Gd at 2.91 Å and 4 Bi at 2.91 Å. Bi has 4 Pd at 2.91 Å and 6 Gd at 3.36 Å.", "Formation energy: −1.019 eV per atom, from ferromagnetic hcp Gd (space group P6_3/mmc), fcc Pd (space group Fm-3m, ferromagnetic in r²SCAN, unlike the real metal; the moments lower it by about 10 meV per atom) and rhombohedral Bi (space group R-3m).", "Magnetism: antiferromagnetic, with no net moment. Spins are opposed in half of the Gd–Gd pairs at 4.76 Å and in all at 6.73 Å. The spins form alternating (111) layers, 3.9 Å apart. The moments within atomic spheres, whose radii are about 0.4 of each atom's shortest bond and so grow with it, are Gd ±7.06 μB.", "This is the lowest state found from four collinear starts. On the structure relaxed from parallel spins, rougher runs with fewer k-points give the states these energies in meV per Gd, by the share of Gd–Gd pairs that are opposed: this order (half at 4.76 Å and all at 6.73 Å), −7.7; 2/3 at 4.76 Å and 1/3 at 6.73 Å, −4.1; 2/3 at 4.76 Å and none at 6.73 Å, −2.4; parallel, 0. With the full k-points, and relaxed only where that promised a gain, this state lies 8.1 meV per Gd below parallel spins. This order promised next to none, so its structure is the one to which the parallel start relaxed.", "Band gap (r²SCAN): 0.21 eV, direct. That is in the zone of the magnetic cell, which is twice as large as the crystal's primitive cell and folds its bands. Spin–orbit coupling, which is left out, may narrow or close this gap. In our tests on 266 insulators with bismuth, pooled over methods from PBE and r²SCAN to hybrids and G₀W₀, it took 0.45 eV off the gap in the median, and up to 1.7."]}, "run_times": {"this_calculation": ["VASP, r²SCAN single point, 6 runs (spin-polarised, light settings): from 41 s (3 atoms, 4×4×4 k-mesh) to 5.8 min (6 atoms, 256 k-points) on 4 vCPUs (AMD EPYC), summing to 15 min.", "VASP, r²SCAN single point, 2 runs (spin-polarised): 11 min (6 atoms, 864 k-points) and 13 min (12 atoms, 128 k-points, light settings) on 16 vCPUs (AMD EPYC).", "The learned potential PET-OMat, finite-difference Hessian to precondition DFT's relaxation, 2 runs (3 atoms): 7 to 9 s each on 4 vCPUs (AMD EPYC).", "VASP, r²SCAN relaxation (3 atoms, 7×7×7 k-mesh, spin-polarised, 3 steps): 3.9 min on 4 vCPUs (AMD EPYC).", "VASP, r²SCAN relaxation, 2 runs (3 atoms, spin-polarised, 3 steps): 4.0 min (11×11×11 k-mesh) and 6.5 min (12×12×12 k-mesh) on 16 vCPUs.", "VASP, r²SCAN single point with band energies (6 atoms, 864 k-points, bands at 104 k-points, spin-polarised): 20 min on 16 vCPUs (AMD EPYC).", "Together these used 16 vCPU-hours."]}}